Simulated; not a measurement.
{"formula": "LaTaO4", "space_group": "Cmc2_1", "property": "surface energy and band edges", "of": {"face": "(0 1 0)", "termination": "O, with La at 0.41 Å beneath it as cut"}, "method": {"name": "r²SCAN on a slab, with HSE06 for the band edges that are marked so", "program": "dft", "known_error": "In our tests on ten faces, ionisation energies were on average 0.4 eV off in HSE06 and 0.8 in r²SCAN, and up to 1.1 and 1.7 too low (MgO), and seven faces' affinities 0.3 and 0.4 eV off on average, and up to 0.9 and 1.2; the surface energy is untested."}, "notes": ["The band edges are the crystal's own, and leave out the face's states in the gap.", "The cut breaks 17.9 La–O (2.39 to 2.73 Å) bonds per nm², for the two new faces together.", "The slab is bare and stoichiometric. A learned potential (PET-OMat) chose its cut and starting positions, from which r²SCAN relaxed it, with its middle held. A reconstruction may have been missed.", "The values leave out spin–orbit coupling.", "The remaining notes are on the crystal's structure and ground state.", "In a wide-gap oxide of Ti, V, Nb, Ta, Mo or W, the gap in r²SCAN is typically 0 to 15% below the measured edge of absorption, by our tests."], "structure": {"cell": {"a": 3.952, "b": 14.714, "c": 5.648}, "sites": [["La", "4a", 0, 0.1712, 0], ["Ta", "4a", 0, 0.4149, 0.047], ["O", "4a", 0, 0.0865, 0.5798], ["O", "4a", 0, 0.301, 0.2534], ["O", "4a", 0, 0.3368, 0.78], ["O", "4a", 0, 0.4693, 0.3898]], "relaxed_in": "r²SCAN", "starting_structure": "a measured one from the Crystallography Open Database", "slab": {"atoms": 36, "thickness_A": 22.1, "surface_cell": {"a": 3.95, "b": 5.65, "gamma": 90.0}}}, "values": {"surface_energy_J_per_m2": 0.8, "ionisation_energy_eV": 6.45, "electron_affinity_eV": 2.57, "ionisation_energy_hse06_eV": 7.19, "electron_affinity_hse06_eV": 2.25, "gap_at_face_eV": 3.78, "empty_surface_states_below_conduction_bottom_eV": 0.1, "tensile_surface_stress_averaged_over_directions_N_per_m": 0.1, "outer_atoms_move_out_from_slab_middle_A": {"O": -0.11}}, "ground_state": {"method": "r²SCAN", "program": "dft", "energy_above_hull_meV_per_atom": 0, "magnetic_order": "none"}, "run_times": {"this_property": ["The learned potential PET-OMat, first guess at the structure, which DFT may not use (12 atoms): 12 s on 4 vCPUs (Intel Xeon).", "The learned potential PET-OMat, screening and relaxations of candidate slabs, 4 runs (at most 128 atoms): from 61 s (1 face) to 10 min (14 faces) on 16 vCPUs, summing to 15 min.", "r²SCAN relaxation in a fixed cell, 6 runs (cell with vacuum): from 73 s (24 atoms, 15 k-points, 6 steps) to 29 min (108 atoms, 6 k-points, 9 steps) on 16 vCPUs (AMD EPYC), summing to 58 min.", "r²SCAN single point, 10 runs: from 8 s (12 atoms, 84 k-points) to 1.7 min (72 atoms, 3 k-points, cell with vacuum) on 4 vCPUs, summing to 6.4 min.", "r²SCAN single point, 9 runs: from 32 s (12 atoms, 1,260 k-points) to 18 min (60 atoms, 84 k-points, cell with vacuum) on 16 vCPUs (AMD EPYC), summing to 41 min.", "r²SCAN single point (120 atoms, 42 k-points, cell with vacuum): 27 min on 32 vCPUs (AMD EPYC).", "r²SCAN single point with band energies, 3 runs (cell with vacuum): from 2.0 min (36 atoms, 24 k-points, bands at 33 k-points) to 22 min (108 atoms, 8 k-points, bands at 18 k-points) on 16 vCPUs (AMD EPYC), summing to 27 min.", "r²SCAN single point with band energies, 2 runs (12 atoms, bands at 1 k-point): 6 s (36 k-points) and 7 s (48 k-points) on 4 vCPUs (AMD EPYC).", "HSE06 single point with band energies (12 atoms, 36 k-points, bands at 4 k-points): 56 s on 16 vCPUs (Intel Xeon).", "HSE06 single point, 3 runs (cell with vacuum): from 3.9 min (24 atoms, 12 k-points) to 16 min (72 atoms, 3 k-points) on 16 vCPUs (AMD EPYC), summing to 31 min.", "Together these used 61 vCPU-hours.", "These runs were for 5 cuts of its faces together."]}}